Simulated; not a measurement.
{"formula": "MnSO4", "space_group": "Cmcm", "property": "lattice thermal conductivity", "of": {"temperature_K": 600}, "method": {"name": "the phonons' Boltzmann equation with three-phonon, four-phonon and isotope scattering but none by spins, and wave-like tunnelling between branches, on forces from r²SCAN+U", "program": "The DFT code, phono3py 4.13 and FourPhonon 1.3, with our own scripts for the force constants", "known_error": "In our test of r²SCAN near 300 K on 7 crystals with such strongly damped phonons, it was typically a factor of 1.4 from the measured value, and mostly too low. None of those was a metal or a magnet, or held hydrogen."}, "notes": ["The conductivity is a mean over directions, for the perfect lattice as it is at 0 K, whether or not that survives to this temperature.", "The force constants were fitted to the forces in 118 randomly displaced supercells, with Born charges found by perturbation theory with PBEsol+U, on the crystal as relaxed in that, with a U of 3.9 eV on Mn.", "The forces are those of the antiferromagnetic state that was calculated, at 0 K. Heat that the spins carry is left out, and so is their scattering of phonons. That scattering would lower the lattice's part, above all where the spins are disordered. In our test at 300 K, MnF₂, MnO and MnTe, and NiO and Fe₂O₃ with a U, came out at 0.7 to 1.4 times their measured conductivities, but Cr₂O₃ at 3.4 times.", "The strongest bonds set the cubic forces' share, which says little of a loosely held atom.", "The carriers' medians are weighted by the heat that each mode carries, and that of the free path needn't be the product of the other two. These medians follow whichever modes still carry the heat, so more scattering can raise them.", "Branches are counted from the lowest at each wavevector.", "The phonons' mesh has 630 wavevectors, and a listed mode's share of the heat is that of all its equivalent wavevectors together. The modes nearest Γ also stand for the longer waves that the mesh misses, so their shares, and those of the lowest frequencies, depend on the mesh. The four-phonon rates are sampled at random, so the lifetime and share of a mode that is scattered mostly that way can be far off.", "Tunnelling between branches is in the conductivity, and is left out of the shares of the heat and of the medians.", "The grains' walls are taken to scatter every phonon. The values by axis within one grain have the bulk crystal's tunnelling.", "An element's sites are numbered in the order in which the structure lists them.", "The heat capacity and the diffusivity too are the vibrations' alone.", "Wavevectors q are in the reciprocal axes of the conventional cell. After ≡ comes the shortest equivalent one.", "The remaining notes are on the crystal's structure and ground state.", "In our tests on oxides of divalent Mn or Ni, the gap in r²SCAN with a U was mostly too narrow, by up to 1.8 eV.", "r²SCAN+U can choose the wrong magnetic order, or give one to a crystal that really has none."], "caution": "Some of these results are doubtful; see the notes after them.", "structure": {"cell": {"a": 5.285, "b": 8.078, "c": 6.826}, "sites": [["Mn", "4a", 0, 0, 0], ["S", "4c", 0, 0.3536, 0.25], ["O", "8f", 0, 0.2544, 0.0709], ["O", "8g", 0.2302, 0.4622, 0.25]], "relaxed_in": "r²SCAN+U (U = 1.7 eV on Mn)", "starting_structure": "a measured one from the Crystallography Open Database"}, "values": {"conductivity_W_per_m_K": 2.1, "conductivity_by_axis_W_per_m_K": {"a": 2.6, "b": 1.7, "c": 2.0}, "isotopically_pure_conductivity_W_per_m_K": 2.1, "conductivity_in_100_nm_grains_W_per_m_K": 1.9, "conductivity_by_axis_within_one_100_nm_grain_W_per_m_K": {"a": 2.4, "b": 1.5, "c": 1.8}, "frequency_below_which_heat_is_carried_in_100_nm_grains_cm-1": {"50%": 83, "90%": 242}, "percent_of_heat_by_the_lowest_three_branches_in_100_nm_grains": 63, "lattice_thermal_diffusivity_mm2_per_s": 0.71, "isochoric_heat_capacity_MJ_per_m3_K": 2.94, "heat_carriers": {"median_free_path_nm": 4.5, "median_speed_km_per_s": 2.9, "median_lifetime_ps": 1.4, "percent_of_heat_capacity_that_carries_half_the_heat": 1.8}, "frequency_below_which_heat_is_carried_cm-1": {"50%": 77, "90%": 222}, "percent_of_heat_by_frequency_cm-1": {"0 to 200": 88, "200 to 400": 5, "400 to 600": 1, "600 to 800": 0, "800 to 1000": 0, "1000 to 1200": 5}, "percent_of_heat_by_branch": {"1": 26, "2": 19, "3": 22, "4": 5, "5": 3, "6": 3, "7 to 36": 22}, "modes_that_carry_the_most_heat": [{"branch": 3, "at": "q = (0, 1/5, 0)", "equivalent_wavevectors": 2, "frequency_cm-1": 44, "speed_km_per_s": 5.3, "lifetime_ps": 9.9, "percent_of_heat": 3.3}, {"branch": 1, "at": "q = (1/9, 0, 1/7)", "equivalent_wavevectors": 4, "frequency_cm-1": 30, "speed_km_per_s": 2.9, "lifetime_ps": 16, "percent_of_heat": 2.4}, {"branch": 1, "at": "q = (1/9, 0, 0)", "equivalent_wavevectors": 2, "frequency_cm-1": 20, "speed_km_per_s": 2.9, "lifetime_ps": 25, "percent_of_heat": 2.0}, {"branch": 3, "at": "q = (1/9, 0, 0)", "equivalent_wavevectors": 2, "frequency_cm-1": 49, "speed_km_per_s": 6.8, "lifetime_ps": 4.5, "percent_of_heat": 2.0}, {"branch": 3, "at": "q = (0, 0, 1/7)", "equivalent_wavevectors": 2, "frequency_cm-1": 36, "speed_km_per_s": 5.0, "lifetime_ps": 8.4, "percent_of_heat": 2.0}, {"branch": 1, "at": "q = (1/9, 1/5, 0)", "equivalent_wavevectors": 4, "frequency_cm-1": 36, "speed_km_per_s": 3.2, "lifetime_ps": 9.9, "percent_of_heat": 1.9}, {"branch": 1, "at": "q = (1/9, 1/5, 1/7)", "equivalent_wavevectors": 8, "frequency_cm-1": 38, "speed_km_per_s": 3.1, "lifetime_ps": 6.0, "percent_of_heat": 1.8}, {"branch": 1, "at": "q = (0, 1/5, 1/7)", "equivalent_wavevectors": 4, "frequency_cm-1": 32, "speed_km_per_s": 2.9, "lifetime_ps": 11, "percent_of_heat": 1.7}], "heat_capacity_weighted_anharmonic_linewidth_percent_of_frequency": 6.2, "cubic_forces_at_classical_thermal_displacements_percent_of_harmonic": 17, "four_phonon_percent_of_heat_carrying_phonons_scattering": 24, "tunnelling_percent_of_conductivity": 24}, "ground_state": {"method": "r²SCAN+U", "program": "dft", "energy_above_hull_meV_per_atom": 0, "magnetic_order": "antiferromagnetic"}, "notes_on_the_results": {"notes": ["The conductivity would be 33% higher without four-phonon scattering, and unchanged in the relaxation-time approximation.", "Our own correction for the longest sound waves, which phono3py's mesh samples poorly, gives 9% of the conductivity.", "Tunnelling isn't calculated again for the mean values without four-phonon scattering, with one isotope of each element and in grains, but is held at 0.49 W/(m K).", "By the fitted force constants, the lowest optical mode at Γ is 98 cm⁻¹, with 83% of its kinetic energy on O (41% on O2 and 41% on O1) and 16% on Mn; and the lowest mode of the waves that double the cell, at the zone-boundary point q = (1, 0, 0) ≡ (0, 1, 0), is 60 cm⁻¹, moving the atoms mostly along a, with 56% of its kinetic energy on Mn, 34% on O (33% on O2) and 10% on S.", "At 600 K its phonons are strongly damped. Heat then also shifts their frequencies, which is left out, and can change the value by a third or more.", "A separate calculation of its harmonic spectrum, by frozen waves, found no imaginary mode at its own wavevectors.", "The remaining notes are on the crystal's structure and ground state.", "In rougher runs, whose k-points may differ, another magnetic order has nearly the lowest one's energy, and a gap in r²SCAN+U that is about 0.6 eV narrower."]}, "run_times": {"this_property": ["Drawing of randomly displaced supercells: 2 s on 4 vCPUs (AMD EPYC).", "r²SCAN+U single point, 116 runs (spin-polarised): from 11 s (36 atoms, 6 k-points) to 2.2 min (60 atoms, 4 k-points) on 4 vCPUs, summing to 68 min.", "r²SCAN+U single point, 6 runs (spin-polarised): from 10 s (48 atoms, 2×2×2 k-mesh) to 21 s (60 atoms, 2×2×2 k-mesh) on 16 vCPUs, summing to 86 s.", "PBEsol+U single point, 2 runs (12 atoms, spin-polarised): 11 s (60 k-points) and 25 s (288 k-points) on 4 vCPUs (Intel Xeon Platinum 8488C).", "PBEsol+U relaxation (12 atoms, 60 k-points, spin-polarised, 6 steps): 9 s on 4 vCPUs (AMD EPYC 9R45).", "PBEsol+U single point with band energies, 2 runs (12 atoms, 288 k-points, spin-polarised): 25 s (bands at 48 k-points) and 35 s (bands at 125 k-points) on 4 vCPUs (Intel Xeon 6975P-C).", "PBEsol+U DFPT permittivity and Born charges with their ground state (12 atoms, 60 k-points, spin-polarised): 2.5 min on 4 vCPUs (Intel Xeon Platinum 8375C).", "phono3py and FourPhonon, phonon Boltzmann transport with three-phonon scattering and randomly sampled four-phonon processes, after a fit of force constants to given forces (12 atoms, 630 three-phonon q-points): 3.0 min on 16 vCPUs (Intel Xeon).", "Together these used 6.0 vCPU-hours."]}}